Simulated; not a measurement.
{"formula": "Hf4ZrRh5", "space_group": "P4/mmm", "property": "plasma frequency and Fermi velocity", "method": {"name": "r²SCAN", "program": "The DFT code and BoltzTraP2 26.3.1", "known_error": "In our tests on 28 metals, its plasma frequencies missed the measured ones by 13% in the median and were mostly too high, most of all in the magnets Fe and FeSn, at 1.7 and 2.6 times the measured."}, "notes": ["BoltzTraP2 interpolated the bands from 1965 irreducible k-points. The sums over the Fermi surface are at 300 K, without spin–orbit coupling. The plasma frequency is Drude's, unscreened. All electrons are taken to have one mean free path λ, which isn't calculated. Correlations that make electrons heavier are left out."], "structure": {"cell": {"a": 3.231, "c": 16.618}, "sites": [["Hf", "2g", 0, 0, 0.2036], ["Hf", "2g", 0, 0, 0.402], ["Zr", "1a", 0, 0, 0], ["Rh", "1d", 0.5, 0.5, 0.5], ["Rh", "2h", 0.5, 0.5, 0.112], ["Rh", "2h", 0.5, 0.5, 0.3056]], "relaxed_in": "r²SCAN", "starting_structure": "a calculated one from the Alexandria database"}, "values": {"plasma_frequency_eV": 5.18, "rms_fermi_velocity_1e5_m_per_s": 4.74, "resistivity_times_mean_free_path_1e-16_ohm_m2": 9.23, "lowest_plasma_frequency_eV": 2.96, "highest_plasma_frequency_eV": 5.99, "resistivity_times_mean_free_path_along_best_axis_1e-16_ohm_m2": 7.01, "resistivity_times_mean_free_path_along_worst_axis_1e-16_ohm_m2": 25.1}, "ground_state": {"method": "r²SCAN", "program": "dft", "energy_above_hull_meV_per_atom": 74, "magnetic_order": "none"}, "notes_on_the_results": {"notes": ["The plasma frequency is 5.99 eV in the ab plane and 2.96 along c, with a root mean square of 5.18. On their own k-mesh, these sums have 0.79 states per eV and atom at the Fermi level.", "The resistivity times λ is 7.01 × 10⁻¹⁶ Ω m² in the ab plane and 25.1 along c, with a harmonic mean of 9.23."]}, "run_times": {"this_property": ["r²SCAN single point with band energies (10 atoms, 288 k-points, bands at 56 k-points): 44 s on 4 vCPUs (Intel Xeon).", "r²SCAN single point with band energies, 9 runs (10 atoms, 288 k-points): from 10 s (bands at 132 k-points) to 51 s (bands at 320 k-points) on 16 vCPUs, summing to 4.7 min.", "BoltzTraP2, band interpolation and Boltzmann transport, 5 runs (10 atoms, 10 bands): from 6 s (56 irreducible k-points) to 33 s (1,965 irreducible k-points) on 4 vCPUs (AMD EPYC), summing to 63 s.", "Together these used 82 vCPU-minutes."]}}